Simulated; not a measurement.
{"formula": "Nb3MnB7", "space_group": "Cmcm", "property": "orbital make-up of the electronic states", "method": {"name": "r²SCAN, with Löwdin's projections of the states", "program": "our DFT code", "known_error": "In our tests on 61 crystals, our DFT code and VASP agreed within 0.05 eV on a centre and 1 point on a share nine times in ten, but another choice of orbitals often changes a share by 10 to 60% of itself, and typically moves a centre by 0.1 eV, or by 0.3 for an early metal's d and 0.7 for a metal's p."}, "notes": ["Our DFT code projects the states on free atoms' orbitals, made orthogonal by Löwdin's method, and our own script averages over energy, so counts and shares are approximate.", "The remaining notes are on the crystal's structure and ground state.", "r²SCAN can give a metal moments that are too large, or that the real one lacks, and can choose the wrong order."], "structure": {"cell": {"a": 3.157, "b": 14.38, "c": 8.851}, "sites": [["Nb", "4c", 0, 0.2483, 0.25], ["Nb", "8f", 0, 0.1071, 0.5535], ["Mn", "4c", 0, 0.0477, 0.25], ["B", "4c", 0, 0.4337, 0.25], ["B", "8f", 0, 0.2724, 0.5332], ["B", "8f", 0, 0.3671, 0.651], ["B", "8f", 0, 0.4851, 0.5931]], "relaxed_in": "r²SCAN", "starting_structure": "a calculated one from the Alexandria database"}, "values": {"filled_shells": null, "shares_at_the_fermi_level_percent": null}, "ground_state": {"method": "r²SCAN", "program": "our DFT code", "energy_above_hull_meV_per_atom": 28, "magnetic_order": "antiferromagnetic"}, "notes_on_the_results": {"notes": ["A run for this analysis departs from the ground state's: a moment differs by 0.83 μB. So one of the two isn't converged, or they are in different states. For that reason its figures, which follow, don't count as the crystal's values. Filled states per atom, of the shells that this analysis covers, with their centre, and in brackets their mean energies around the 10% and the 90% mark: Nb 4d, 4.1 electrons at −4.14 eV (−9.21 to −0.89); Mn 3d, 5.9 electrons at −2.52 eV (−6.11 to −0.32); B 2p, 2.5 electrons at −5.89 eV (−10.64 to −2.97). Energies are from the Fermi level, and states are counted down to −12 eV, or −17 for Nb 4d and B 2p. A shell may have gaps between its marks, and a little weight in a distant band can pull either one far out.", "A run for this analysis departs from the ground state's: a moment differs by 0.83 μB. So one of the two isn't converged, or they are in different states. For that reason its figures, which follow, don't count as the crystal's values. States at the Fermi level, per eV and per atom of each element: Nb 4d 0.397, Mn 3d 1.266 and B 2p 0.064. So the states there are 40% Nb 4d, 42% Mn 3d, 15% B 2p and 3% in other orbitals. All the states, of both spins, per eV and atom: 0.271 at the Fermi level. Below it they average 0.370 over 0.3 eV and 0.296 over 1.5 eV, and above it 0.294 and 0.399. Within 1.5 eV of the Fermi level, and averaged over about 0.1 eV, that density is highest (0.53) at +1.45 eV. It is lowest (0.17) at the lower end of that range."]}, "run_times": {"this_property": ["Our DFT code, r²SCAN single point with density of states, 2 runs (44 atoms, 840-point k-mesh for the density of states, spin-polarised): 2.7 min (132 k-points) and 5.3 min (408 k-points) on 16 vCPUs (AMD EPYC)."]}}